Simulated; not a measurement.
{"formula": "Sn3(PO4)2", "space_group": "P2_1/c", "property": "electronic permittivity and Born charges", "method": {"name": "HSE06 perturbation theory, with the ions held, on the structure from r²SCAN", "program": "dft", "known_error": "In our tests of HSE06 on 19 crystals without moments, the electronic permittivity was typically 2% from the measured one, and at worst 35% too low."}, "notes": ["The indices and the reflectance, at normal incidence, hold well below the gap and above the vibrations, and the polarisability is by Clausius and Mossotti's relation. A single permittivity is a mean over directions, and the single index and the reflectance follow from the mean electronic permittivity. The principal indices are listed lowest first, and the birefringence is their spread.", "Tensors have x along a and y in the plane of a and b, and a Born tensor is that of the atom at its site's listed position, with a row for each direction of the field. An element's sites are numbered in the structure's order.", "The structure's stability wasn't tested in HSE06.", "The values leave out spin–orbit coupling.", "The remaining notes are on the crystal's structure and ground state.", "The gap in r²SCAN is typically 20 to 30% too narrow, by our tests."], "structure": {"cell": {"a": 11.161, "b": 4.864, "c": 16.607, "beta": 93.48}, "sites": [["Sn", "4e", 0.0242, 0.2188, 0.3654], ["Sn", "4e", 0.3021, 0.7535, 0.7849], ["Sn", "4e", 0.3563, 0.1278, 0.5368], ["P", "4e", 0.1493, 0.694, 0.4753], ["P", "4e", 0.4775, 0.2197, 0.8515], ["O", "4e", 0.0529, 0.6722, 0.9178], ["O", "4e", 0.1241, 0.7353, 0.5644], ["O", "4e", 0.1505, 0.1165, 0.9542], ["O", "4e", 0.2751, 0.6872, 0.9623], ["O", "4e", 0.3713, 0.1473, 0.3031], ["O", "4e", 0.4, 0.7053, 0.179], ["O", "4e", 0.4556, 0.5917, 0.3513], ["O", "4e", 0.4858, 0.1703, 0.4403]], "relaxed_in": "r²SCAN", "starting_structure": "a measured one from the Crystallography Open Database"}, "values": {"electronic_permittivity": 3.23, "refractive_index": 1.8, "principal_refractive_indices": [1.782, 1.791, 1.821], "birefringence": 0.039, "reflectance_below_the_gap": 0.081, "electronic_polarisability_Å3_per_formula_unit": 22.9, "electronic_permittivity_tensor": [[3.29, 0, 0.06], [0, 3.21, 0], [0.06, 0, 3.2]], "born_charges_e": [{"site": "Sn1", "mean": 2.67, "tensor": [[2.5, -0.13, -0.05], [0.11, 2.69, 0.05], [-0.28, -0.09, 2.81]]}, {"site": "Sn2", "mean": 2.84, "tensor": [[2.91, -0.14, -0.49], [0.21, 2.71, -0.02], [-0.37, -0.18, 2.9]]}, {"site": "Sn3", "mean": 2.97, "tensor": [[3.38, 0.07, 0.47], [-0.06, 2.66, 0.19], [0.42, -0.01, 2.88]]}, {"site": "P1", "mean": 3.74, "tensor": [[3.73, 0.39, -0.79], [-0.08, 4.07, -0.25], [0.26, 0.46, 3.43]]}, {"site": "P2", "mean": 3.74, "tensor": [[3.34, 0.56, 0.26], [-0.29, 4.06, 0.09], [-0.07, 0.46, 3.81]]}, {"site": "O1", "mean": -1.9, "tensor": [[-1.39, -0.6, -0.35], [-0.63, -2.59, -0.99], [-0.45, -0.72, -1.71]]}, {"site": "O2", "mean": -1.92, "tensor": [[-2.1, 0.02, 1.41], [0.15, -1.01, -0.2], [1.01, -0.26, -2.64]]}, {"site": "O3", "mean": -2.09, "tensor": [[-1.77, 0.34, -0.76], [0.16, -2.73, 0.58], [-0.73, 0.7, -1.76]]}, {"site": "O4", "mean": -2.02, "tensor": [[-2.42, 1.09, -0.09], [0.81, -1.94, 0.53], [-0.26, 0.59, -1.69]]}, {"site": "O5", "mean": -1.89, "tensor": [[-1.78, -0.74, -0.45], [-0.96, -2.63, -0.49], [-0.47, -0.52, -1.26]]}, {"site": "O6", "mean": -2.04, "tensor": [[-2.48, -0.33, 1.04], [-0.04, -1.16, -0.21], [1.28, -0.25, -2.48]]}, {"site": "O7", "mean": -1.99, "tensor": [[-1.9, 0.66, -0.66], [0.54, -2.65, 0.17], [-0.73, 0.35, -1.42]]}, {"site": "O8", "mean": -2.13, "tensor": [[-2.02, 0.58, 0.46], [0.27, -1.49, 0.7], [0.4, 0.77, -2.87]]}]}, "ground_state": {"method": "r²SCAN", "program": "dft", "energy_above_hull_meV_per_atom": 0, "magnetic_order": "none"}, "notes_on_the_results": {"notes": ["The remaining notes are on the crystal's structure and ground state.", "An estimate puts this formula's other structure higher. It rests on a stored DFT result in the DFT code's r²SCAN+rVV10, shifted by a fit to the scale of the DFT code's r²SCAN. Only the shift depends on a structure that a learned potential relaxed."]}, "run_times": {"this_property": ["HSE06 single point (52 atoms, 4 k-points): 49 s on 16 vCPUs (Intel Xeon).", "HSE06 DFPT permittivity and Born charges with their ground state (52 atoms, 4 k-points, further k-points of its own for the field's response): 3.9 min on 32 vCPUs (Intel Xeon).", "Together these used 2.3 vCPU-hours."]}}